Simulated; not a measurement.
{"formula": "La3Mg2Pt3", "space_group": "P6_3/mcm", "property": "relaxed structure and formation energy", "method": {"name": "r²SCAN", "program": "our DFT code", "known_error": "On alloys and other crystals with few anions or none in our tests, it missed measured formation enthalpies by 0.05 eV per atom and volumes by 1.5% on average. Its competing phases and elements may have used any of our builds. Put on one zero, their energies agreed within 0.13 meV per atom in nine of ten, but about one magnetic run in fifty ended in another state."}, "notes": ["The values with spin–orbit coupling rest on a further run, with no atom moved. All the others leave it out. In our tests on six compounds, our DFT code and VASP differed by 0.01 eV per atom on average in the coupling's effect on the formation energy.", "The hull is built from a list of measured and predicted phases of these elements, in the same method. Most of those were relaxed by a learned potential and then loosely by DFT, which in a few left the potential's cell as it was.", "In our tests the cohesive energies of 22 transition metals missed by 0.4 eV per atom on average, and a compound carries its elements' errors in proportion.", "The states at the Fermi level are averaged over about 0.1 eV.", "The formation energy is relative to double hcp La, hcp Mg and fcc Pt.", "Our list of phases has no other structure of this formula, so none was compared."], "values": {"formation_energy_eV_per_atom": -0.977, "energy_above_hull_meV_per_atom": 61, "cohesive_energy_eV_per_atom": 5.01, "band_gap_eV": 0.0, "states_at_fermi_level_per_eV_per_atom": 0.69, "unenhanced_sommerfeld_coefficient_mJ_per_K2_per_mol_of_atoms": 1.63, "density_g_per_cm3": 9.06, "volume_Å3_per_atom": 24.07, "magnetic_order": "none", "formation_energy_with_spin_orbit_eV_per_atom": -0.95, "band_gap_with_spin_orbit_eV": 0.0, "states_at_fermi_level_with_spin_orbit_per_eV_per_atom": 0.6, "dimensions_of_bonding": 3, "is_polar": false, "nearest_neighbours_Å": {"La–Pt": 2.86, "Mg–Mg": 3.01}, "neighbours": {"La": "5 Pt (1 at 2.86, 2 at 3.00 and 2 at 3.19 Å), 4 Mg at 3.49 Å and 4 La at 3.82 Å", "Mg": "2 Mg at 3.01 Å, 6 Pt at 3.04 Å and 6 La at 3.49 Å", "Pt": "5 La (1 at 2.86, 2 at 3.00 and 2 at 3.19 Å) and 4 Mg at 3.04 Å"}, "shortest_distances_of_other_pairs_Å": {"Pt–Pt": 3.52}, "lowest_mixture_of_other_formulas": [{"formula": "LaMgPt", "space_group": "P-62m", "share_of_atoms": 0.75, "formation_energy_eV_per_atom": -0.959, "structure_is_by_analogy": true}, {"formula": "LaPt", "space_group": "Cmcm", "share_of_atoms": 0.25, "formation_energy_eV_per_atom": -1.273, "structure_is_from": "the Materials Project"}], "energy_above_that_mixture_meV_per_atom": 61}, "structure": {"cell": {"a": 8.589, "c": 6.029}, "sites": [["La", "6g", 0.2732, 0, 0.25], ["Mg", "4d", "1/3", "2/3", 0], ["Pt", "6g", 0.6063, 0, 0.25]], "relaxed_in": "r²SCAN", "before_relaxation": {"source": "a calculated one from the Alexandria database", "space_group": "P6_3/mcm", "cell": {"a": 8.625, "c": 6.033}, "sites": [["La", "6g", 0.2735, 0, 0.25], ["Mg", "4d", "1/3", "2/3", 0], ["Pt", "6g", 0.6079, 0, 0.25]]}}, "notes_on_the_results": {"notes": ["DFT reaches this structure both by itself and after a learned potential has taken the relaxation's first steps. No distortion of lower symmetry was looked for, except any that an order of spins or orbitals brings, so the crystal may be unstable against one.", "No lower state came from starting with parallel or opposed spins."]}, "run_times": {"relaxation_and_ground_state": ["The learned potential PET-MAD, first guess at the structure, which DFT may not use (16 atoms): 12 s on 4 vCPUs (AMD EPYC).", "Our DFT code, r²SCAN single point, 8 runs (16 atoms): from 23 s (96 k-points, light settings) to 79 s (96 k-points, spin-polarised, light settings) on 4 vCPUs (Intel Xeon), summing to 7.1 min.", "Our DFT code, r²SCAN single point, 4 runs (spin-polarised, light settings): from 17 s (16 atoms, 96 k-points) to 79 s (32 atoms, 48 k-points) on 16 vCPUs (Intel Xeon), summing to 3.5 min.", "Our DFT code, r²SCAN relaxation, 2 runs (16 atoms): 9 s (80 k-points, 3 steps) and 27 s (175 k-points, 6 steps) on 16 vCPUs (Intel Xeon).", "Our DFT code, r²SCAN single point with band energies (16 atoms, 175 k-points, bands at 78 k-points): 35 s on 16 vCPUs (Intel Xeon).", "Our DFT code, r²SCAN single point with density of states (16 atoms, 80 k-points, 640-point k-mesh for the density of states): 11 s on 16 vCPUs (Intel Xeon).", "Our DFT code, r²SCAN+SOC single point with density of states (16 atoms, 80 k-points, 640-point k-mesh for the density of states): 53 s on 16 vCPUs (Intel Xeon).", "Together these used 2.0 vCPU-hours."]}}